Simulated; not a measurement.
{"formula": "Ca2LaInSe4", "space_group": "P2/m", "property": "lattice thermal conductivity", "of": {"temperature_K": 300}, "method": {"name": "the phonons' Boltzmann equation with three-phonon, four-phonon and isotope scattering but none by electrons, and wave-like tunnelling between branches, on forces from r²SCAN+rVV10", "program": "The DFT code, phono3py 4.13 and FourPhonon 1.3, with our own scripts for the force constants", "known_error": "In our test of r²SCAN near 300 K on 44 crystals that are bonded in three dimensions, it lay typically 13% above single crystals' measured values and 50% above polycrystals', and one in ten was off by a factor of 2. None of those was a metal or a magnet, or held hydrogen."}, "notes": ["The crystal is taken as perfectly ordered, and any mixing of its elements on one kind of site, as in a solid solution, would usually lower the conductivity, and greatly if their masses differ widely.", "The conductivity is a mean over directions, for the perfect lattice as it is at 0 K, whether or not that survives to this temperature.", "The force constants were fitted to the forces in 178 randomly displaced supercells, without the long-range forces of Born charges, which need a gap.", "The strongest bonds set the cubic forces' share, which says little of a loosely held atom.", "The carriers' medians are weighted by the heat that each mode carries, and that of the free path needn't be the product of the other two. These medians follow whichever modes still carry the heat, so more scattering can raise them.", "Branches are counted from the lowest at each wavevector.", "The phonons' mesh has 1,377 wavevectors, and a listed mode's share of the heat is that of all its equivalent wavevectors together. The modes nearest Γ also stand for the longer waves that the mesh misses, so their shares, and those of the lowest frequencies, depend on the mesh.", "Tunnelling between branches is in the conductivity, and is left out of the shares of the heat and of the medians.", "An element's sites are numbered in the order in which the structure lists them.", "The heat capacity and the diffusivity too are the vibrations' alone.", "The supercells' electrons are smeared by 0.2 eV, which weakens any anomaly that comes from the Fermi surface.", "Wavevectors q are in the reciprocal axes of the conventional cell."], "caution": "Some of these results are doubtful; see the notes after them.", "values": {"conductivity_W_per_m_K": 1.9, "conductivity_by_axis_W_per_m_K": {"a": 2.0, "b": 2.2, "c": 1.7}, "principal_conductivities_W_per_m_K": [1.6, 2.0, 2.2], "isotopically_pure_conductivity_W_per_m_K": 1.9, "conductivity_in_100_nm_grains_W_per_m_K": 1.6, "conductivity_by_axis_within_one_100_nm_grain_W_per_m_K": {"a": 1.6, "b": 1.8, "c": 1.4}, "frequency_below_which_heat_is_carried_in_100_nm_grains_cm-1": {"50%": 49, "90%": 122}, "percent_of_heat_by_the_lowest_three_branches_in_100_nm_grains": 59, "lattice_thermal_diffusivity_mm2_per_s": 1.3, "isochoric_heat_capacity_MJ_per_m3_K": 1.43, "heat_carriers": {"median_free_path_nm": 14, "median_speed_km_per_s": 1.7, "median_lifetime_ps": 6.6, "percent_of_heat_capacity_that_carries_half_the_heat": 2.2}, "frequency_below_which_heat_is_carried_cm-1": {"50%": 43, "90%": 112}, "percent_of_heat_by_frequency_cm-1": {"0 to 20": 18, "20 to 40": 28, "40 to 60": 22, "60 to 80": 10, "80 to 100": 8, "100 to 120": 6, "120 to 140": 4, "over 140": 5}, "percent_of_heat_by_branch": {"1": 29, "2": 21, "3": 17, "4": 5, "5": 4, "6": 3, "7 to 24": 22}, "modes_that_carry_the_most_heat": [{"branch": 1, "at": "q = (1/9, 1/17, 0)", "equivalent_wavevectors": 4, "frequency_cm-1": 13, "speed_km_per_s": 1.8, "lifetime_ps": 140, "percent_of_heat": 2.2}, {"branch": 3, "at": "q = (1/9, 0, 0)", "equivalent_wavevectors": 2, "frequency_cm-1": 20, "speed_km_per_s": 3.7, "lifetime_ps": 50, "percent_of_heat": 2.0}, {"branch": 1, "at": "q = (0, 1/17, 1/9)", "equivalent_wavevectors": 4, "frequency_cm-1": 12, "speed_km_per_s": 1.8, "lifetime_ps": 130, "percent_of_heat": 1.8}, {"branch": 1, "at": "q = (0, 1/17, 0)", "equivalent_wavevectors": 2, "frequency_cm-1": 7, "speed_km_per_s": 1.6, "lifetime_ps": 200, "percent_of_heat": 1.3}, {"branch": 3, "at": "q = (0, 1/17, 0)", "equivalent_wavevectors": 2, "frequency_cm-1": 18, "speed_km_per_s": 3.9, "lifetime_ps": 30, "percent_of_heat": 1.2}, {"branch": 3, "at": "q = (0, 0, 1/9)", "equivalent_wavevectors": 2, "frequency_cm-1": 19, "speed_km_per_s": 3.7, "lifetime_ps": 27, "percent_of_heat": 1.0}, {"branch": 1, "at": "q = (1/9, 0, −1/9)", "equivalent_wavevectors": 2, "frequency_cm-1": 10, "speed_km_per_s": 1.6, "lifetime_ps": 120, "percent_of_heat": 0.9}, {"branch": 2, "at": "q = (0, 1/17, 1/9)", "equivalent_wavevectors": 4, "frequency_cm-1": 17, "speed_km_per_s": 3.7, "lifetime_ps": 14, "percent_of_heat": 0.8}], "heat_capacity_weighted_anharmonic_linewidth_percent_of_frequency": 2.2, "cubic_forces_at_classical_thermal_displacements_percent_of_harmonic": 21, "four_phonon_percent_of_heat_carrying_phonons_scattering": 11, "tunnelling_percent_of_conductivity": 8}, "structure": {"cell": {"a": 7.341, "b": 4.29, "c": 7.541, "beta": 108.63}, "sites": [["Ca", "1a", 0, 0, 0], ["Ca", "1f", 0, 0.5, 0.5], ["La", "1e", 0.5, 0.5, 0], ["In", "1g", 0.5, 0, 0.5], ["Se", "2m", 0.2421, 0, 0.7562], ["Se", "2n", 0.2342, 0.5, 0.23]], "relaxed_in": "r²SCAN+rVV10", "starting_structure": "a calculated one from the Alexandria database"}, "ground_state": {"method": "r²SCAN+rVV10", "program": "dft", "energy_above_hull_meV_per_atom": 117, "magnetic_order": "none"}, "notes_on_the_results": {"notes": ["These force constants put the top of the spectrum at 230 cm⁻¹, where frozen waves give 243, so the fit is doubtful.", "The direction of the lowest principal value lies 2° from the normal to a and b.", "In r²SCAN+rVV10 the crystal has no gap, or one of under 0.1 eV. Heat that electrons carry, which is most of a good metal's, is left out, and so is their scattering of phonons. In our test, InAs, InSb and black phosphorus, whose calculated gaps are under 0.1 eV, came within 13% of their measured conductivities. Cu, TiC and θ-TaN came within 15% of the lattice's part in published calculations that have that scattering, but W was 4 times as high. Al was about 2 to 3.5 times as high as published even without it. TiN, HfN, TaC and NbC, which were checked for their high values, were 4 to 9 times as high as published lattice parts.", "The conductivity would be 14% higher without four-phonon scattering, and unchanged in the relaxation-time approximation.", "Our own correction for the longest sound waves, which phono3py's mesh samples poorly, gives 7% of the conductivity.", "The grains' walls are taken to scatter every phonon. The conductivity in grains includes 0.15 W/(m K) of tunnelling, which was calculated again with the walls' scattering added to the modes' widths. The values by axis within one grain include tunnelling.", "Tunnelling isn't calculated again for the mean values without four-phonon scattering and with one isotope of each element, but is held at 0.14 W/(m K).", "By the fitted force constants, the lowest optical mode at Γ is 54 cm⁻¹, moving the atoms mostly along b, with 61% of its kinetic energy on In, 19% on Se (16% on Se1) and 17% on La; and the lowest mode of the waves that double the cell, at q = (1/2, 0, 1/2), is 26 cm⁻¹, with 54% of its kinetic energy on Se (40% on Se1 and 13% on Se2) and 37% on La. Under 40 cm⁻¹ the fit can be off by tens of cm⁻¹, and can hide a weak instability. A mode can be low because its atoms are heavy, so these shares needn't show which atom is held most loosely.", "A separate calculation of its harmonic spectrum, by frozen waves, found no imaginary mode at its own wavevectors.", "The remaining notes are on the crystal's structure and ground state.", "The ground state's bands, in r²SCAN+rVV10, touch or overlap only slightly, and that functional can close a real gap."]}, "run_times": {"this_property": ["Drawing of randomly displaced supercells: 2 s on 4 vCPUs (Intel Xeon).", "r²SCAN+rVV10 single point, 182 runs: from 9 s (32 atoms, 18 k-points) to 2.1 min (40 atoms, 36 k-points) on 16 vCPUs, summing to 65 min.", "phono3py and FourPhonon, phonon Boltzmann transport with three-phonon scattering and randomly sampled four-phonon processes, after a fit of force constants to given forces (8 atoms, 1,377 three-phonon q-points): 6.0 min on 16 vCPUs (AMD EPYC).", "Together these used 19 vCPU-hours."]}}